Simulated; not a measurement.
{"formula": "Sc3CoSn3", "space_group": "C2/m", "property": "electric field gradients and quadrupole couplings", "method": {"name": "r²SCAN", "program": "dft", "known_error": "In our tests on 74 crystals, none a known magnet or with a U, 83 quadrupole couplings lay typically 10% from the measured ones, but small ones can be far off, and in four salts with nearly degenerate d orbitals Fe's Mössbauer splittings were mostly 1.6 to 3 times too large."}, "notes": ["The gradients are for atoms at rest. Vzz is the tensor's principal value of largest size. A coupling is the size of eQVzz/h, for the isotope's tabulated quadrupole moment Q (Stone, IAEA, INDC(NDS)-0833, 2021). A site's number counts its element's sites in the structure's order.", "Spin–orbit coupling is left out, which can move the gradients at and beside Sn. In our tests it moved some heavy elements' by next to nothing, and Bi's in Bi₂Se₃ by over half.", "The gradients are those of the magnetic state, whose order, uneven filling of the orbitals or slight distortion can give a site a gradient or an asymmetry that the structure's symmetry forbids. Where it makes a site's atoms differ, the largest is given. An NQR line leaves out the hyperfine field of that order, which would split it.", "The remaining notes are on the crystal's structure and ground state.", "r²SCAN puts the magnetic metals Cr, Fe and Co too low in energy beside many of their compounds, so one that has been made can seem unstable, most of all where that element is among its competing phases.", "r²SCAN can give a metal moments that are too large, or that the real one lacks, and can choose the wrong order."], "caution": "Some of these results are doubtful; see the notes after them.", "values": {"sites": {"Sc1": {"Vzz_1e21_V_per_m2": 1.55, "asymmetry": 0.89, "Vzz_axis": "at 52° to its shortest bond (to Sn)", "isotope": "45Sc", "quadrupole_coupling_size_MHz": 8.23, "highest_NQR_line_MHz": 1.61}, "Sc2": {"Vzz_1e21_V_per_m2": 0.86, "asymmetry": 0.69, "Vzz_axis": "along b", "isotope": "45Sc", "quadrupole_coupling_size_MHz": 4.59, "highest_NQR_line_MHz": 0.933}, "Sc3": {"Vzz_1e21_V_per_m2": -0.48, "asymmetry": 0.55, "Vzz_axis": "at 46° to its shortest bond (to Co)", "isotope": "45Sc", "quadrupole_coupling_size_MHz": 2.53, "highest_NQR_line_MHz": 0.525}, "Co": {"Vzz_1e21_V_per_m2": -1.67, "asymmetry": 0.89, "isotope": "59Co", "quadrupole_coupling_size_MHz": 17.0, "highest_NQR_line_MHz": 3.32}, "Sn1": {"Vzz_1e21_V_per_m2": 16.6, "asymmetry": 0.21}, "Sn2": {"Vzz_1e21_V_per_m2": -10.6, "asymmetry": 0.24}, "Sn3": {"Vzz_1e21_V_per_m2": 15.2, "asymmetry": 0.16}}}, "structure": {"cell": {"a": 10.57, "b": 4.194, "c": 14.272, "beta": 108.55}, "sites": [["Sc", "4i", 0.0261, 0, 0.3829], ["Sc", "4i", 0.0969, 0, 0.9227], ["Sc", "4i", 0.2283, 0, 0.2413], ["Co", "4i", 0.2698, 0, 0.6194], ["Sn", "4i", 0.3502, 0, 0.4588], ["Sn", "4i", 0.3683, 0, 0.9218], ["Sn", "4i", 0.4906, 0, 0.7656]], "relaxed_in": "r²SCAN", "starting_structure": "a guess, made by putting other elements into a known structure and scaling its cell"}, "ground_state": {"method": "r²SCAN", "program": "dft", "energy_above_hull_meV_per_atom": 67, "magnetic_order": "antiferromagnetic"}, "notes_on_the_results": {"notes": ["At Co, Sn1, Sn2 and Sn3, a coarser mesh of k-points may change the gradient by up to a quarter, or by 0.04 × 10²¹ V/m² where it is small.", "Where the asymmetry is near 1, Vzz's sign and axis say little."]}, "run_times": {"this_property": ["r²SCAN single point with electric field gradients, 2 runs (28 atoms, spin-polarised): 7.6 min (120 k-points) and 18 min (162 k-points) on 16 vCPUs (Intel Xeon)."]}}